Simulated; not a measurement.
{"formula": "MgSiO3", "space_group": "R-3", "property": "spin–orbit splittings at the band edges", "method": {"name": "r²SCAN with spin–orbit coupling", "program": "dft", "known_error": "In our tests on 11 semiconductors with no atom heavier than tellurium, r²SCAN's split-off energies were typically 5% under the measured ones (in Carrier and Wei, arXiv:cond-mat/0403409), while its gaps are usually too narrow, and its spin splittings have had only one test against measurement (Sakano et al., arXiv:1205.3005)."}, "notes": ["The bands, and so the gap, were made self-consistent with spin–orbit coupling, with no atom moved.", "The crystal has an inversion, which with time reversal keeps every level twofold, so no band's spins are split.", "Coordinates of k are in the reciprocal axes of the conventional cell.", "The remaining notes are on the crystal's structure and ground state.", "The gap in r²SCAN is typically 20 to 30% too narrow, by our tests."], "structure": {"cell": {"a": 4.731, "c": 13.562}, "sites": [["Mg", "6c", 0, 0, 0.1404], ["Si", "6c", 0, 0, 0.3422], ["O", "18f", 0.0113, 0.3807, 0.9264]], "relaxed_in": "r²SCAN", "starting_structure": "a calculated one from the Materials Project"}, "values": {"r²SCAN_gap_without_the_coupling_eV": 7.1, "r²SCAN_gap_with_the_coupling_eV": 7.1, "valence_top_at": "near k = (0.1, 0.17, 0.06)", "conduction_bottom_at": "Γ", "valence_spin_splitting_meV": 0, "valence_spin_splitting_coefficient_α_eV_Å": 0, "conduction_spin_splitting_meV": 0, "conduction_spin_splitting_coefficient_α_eV_Å": 0}, "measured": ["Measured on MgSiO3 (enstatite, Pbca): band gap 8.8 eV (300 K, normal-incidence specular reflectance)."], "ground_state": {"method": "r²SCAN", "program": "dft", "energy_above_hull_meV_per_atom": 109, "magnetic_order": "none"}, "notes_on_the_results": {"notes": ["Without the coupling, neither edge is a threefold level that lies clear of the other bands, so no split-off energy is given.", "The remaining notes are on the crystal's structure and ground state.", "The crystal lies 109 meV per atom above another structure of this formula, a measured one (COD 1548551) in space group P2_1/c."]}, "run_times": {"this_property": ["r²SCAN+SOC single point with band energies (10 atoms, 100 k-points, with a search for the band edges over many further k-points): 5 s on 16 vCPUs (AMD EPYC)."]}}